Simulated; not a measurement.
{"formula": "VF3", "space_group": "P2_1/c", "property": "magnetocrystalline anisotropy and orbital moments", "method": {"name": "r²SCAN with spin–orbit coupling, in the projected form, by second variation, without the spins' canting", "program": "dft", "known_error": "Our tests hardly cover such a crystal, and so don't give its error. r²SCAN has no unique form for spins that can tilt. On 60 random magnets with small cells, in the DFT code but with older PAW data and coarser k-meshes, the spin–orbit part in its multicollinear form, which we trust less, differed from the projected form's by a median of 21%, and had the other sign for 6."}, "notes": ["The remaining notes are on the crystal's structure and ground state.", "In our tests on five chlorides and bromides, the gap in r²SCAN with a U was up to 1.5 eV too narrow. We have tested no fluoride, whose gap may be several eV too narrow.", "r²SCAN+U can choose the wrong magnetic order, or give one to a crystal that really has none.", "With a U, an order of the d orbitals can distort a crystal far more than it really does."], "caution": "Some of these results are doubtful; see the notes after them.", "structure": {"cell": {"a": 4.732, "b": 4.729, "c": 10.009, "beta": 117.32}, "sites": [["V", "4e", 0.1754, 0.0019, 0.1707], ["F", "4e", 0.1, 0.2075, 0.3195], ["F", "4e", 0.1935, 0.6809, 0.5056], ["F", "4e", 0.446, 0.1976, 0.6744]], "relaxed_in": "r²SCAN+U (U = 1 eV on V)", "starting_structure": "a calculated one from the Materials Project"}, "values": {"anisotropy_constant_MJ_per_m3": 0.094, "anisotropy_energy_meV_per_magnetic_atom": 0.029, "easy_axis": "[1 0 −0.82]", "hard_axis": "[1 0 0.39]", "direction_is_clear_of_the_known_error": false, "spin_magnetisation_T": 0.47, "orbital_moments_μB": {"spins along [1 0 −0.82]": {"V": -0.04}, "spins along b": {"V": -0.033}}}, "ground_state": {"method": "r²SCAN+U", "program": "dft", "energy_above_hull_meV_per_atom": 41, "magnetic_order": "ferromagnetic"}, "notes_on_the_results": {"notes": ["These values may be far off, even in sign, since it is an insulator whose V has 2 of one spin's d orbitals, and none of the other's, over 80% full.", "Spin–orbit coupling is added to the collinear state by second variation. In r²SCAN the spin moments within atomic spheres are V 1.52 μB. This calculation leaves out the U, so its moments and gap differ from the ground state's. Without spin–orbit coupling, and on a rough k-mesh, the gap is about 0.7 eV.", "The easiest direction comes out as [1 0 −0.82]. Spins along b cost 0.0292 meV per magnetic atom more, and along [1 0 0.39], the hardest, 0.1397. The barrier between the first two is K = 0.094 MJ/m³. K is less than semilocal functionals usually miss by in an insulator, so which direction is easier isn't settled.", "In meV per magnetic atom, the energy along b less that along [1 0 −0.82] is made of +0.0282 from spin–orbit coupling in second variation and +0.0009 from the dipolar fields between the atoms (without a sample's shape). Half the change in each element's spin–orbit energy is V +0.0283, F −0.0001. That splits what two elements cause together equally between them, and would add up to the first part if second order were exact.", "Orbital moments are means over a site's atoms, projected on orthogonalised (Löwdin) atomic orbitals, in second variation, and positive where parallel to the atom's spin.", "The anisotropy field 2|K|/M would be 0.50 T and the hardness 0.73, but no field, magnetic hardness or energy product is given as a value, since K's sign isn't settled.", "The dipolar part is summed over the spin density of the run without spin–orbit coupling. It leaves out each atom's field on itself, taking an atom to be all the points that lie nearest to it. With touching spheres as the atoms, it would be −0.0005 meV per magnetic atom, in place of +0.0009.", "In its projected form, r²SCAN sees the spin density only along the direction that is being tested, so a tilt of the spins away from that direction has no exchange field. Symmetry lets the spins cant when they lie along some of these directions. The projected form leaves out the energy of that canting, which can exceed the whole anisotropy, and reverse its sign. Second variation in the multicollinear form, which includes canting but can also give an ion a false anisotropy, above all one of spin ½, would make the whole energy along b less that along [1 0 −0.82] −0.0098 meV per magnetic atom, in place of +0.0292, and [1 0 0.32] the easiest direction.", "The finest k-mesh has 576 points, with a smearing of 0.05 eV. The directions are compared by their free energies at that smearing. The PAW data and the cutoff, of 627 eV, are the defaults of the DFT code.", "The anisotropy is for 0 K, and includes the dipolar energy. We haven't tested the orbital moments against measurements. The anisotropy belongs to the distorted crystal, and can be quite different in space group P4_2/mnm, with which the relaxation began.", "The remaining notes are on the crystal's structure and ground state.", "The crystal's relaxation began in space group P4_2/mnm with 16 atoms in the primitive cell, and didn't keep that symmetry.", "The crystal lies 41 meV per atom above another structure of this formula, one from the Materials Project in space group R-3c."]}, "run_times": {"this_property": ["r²SCAN single point, 2 runs (16 atoms, spin-polarised): 24 s (60 k-points) and 28 s (72 k-points) on 4 vCPUs (Intel Xeon).", "NumPy and SciPy, dipolar sum over the spin density: 12 s on 4 vCPUs (Intel Xeon).", "r²SCAN single point with force-theorem magnetic anisotropy, continued from the converged state, 2 runs (16 atoms, 72 k-points, 576-point k-mesh for the non-self-consistent bands, spin-polarised): 3.7 to 3.9 min each on 4 vCPUs (Intel Xeon).", "Together these used 34 vCPU-minutes."]}}